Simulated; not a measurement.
{"formula": "Ti4MoAu3", "space_group": "P4/mmm", "property": "magnetic ground state among collinear orders", "method": {"name": "r²SCAN", "program": "dft", "known_error": "On metals with no moment on V to Ni or in an f shell in our tests, it told rightly whether a magnet has a net moment or is an antiferromagnet in 4 of 7, gave moments to 7 of 18 that have no magnetic order, and made weak magnets' moments several times too large. Its competing phases and elements may have used any of our builds. Put on one zero, their energies agreed within 0.13 meV per atom in nine of ten, but about one magnetic run in fifty ended in another state."}, "notes": ["The moments are spins alone, and a site's is that within a sphere whose radius is about 0.4 of its atom's shortest bond.", "A label such as Ti2 counts that element's sites, in the structure's order.", "The values with spin–orbit coupling rest on a further run, with no atom moved and the spins started along c. All the others leave it out.", "The polarisation is averaged over about 0.1 eV.", "r²SCAN can give a metal moments that are too large, or that the real one lacks, and can choose the wrong order."], "caution": "Some of these results are doubtful; see the notes after them.", "values": {"magnetic_order": "ferromagnetic", "kind_of_order_is_decided_in_this_method": true, "net_moment_μB_per_formula_unit": 2.76, "magnetisation_T": 0.24, "site_moments_μB": {"Ti2": 1.0, "Au1": 0.08, "Au2": 0.05}, "spin_polarisation_at_fermi_level_percent": 22, "with_spin_orbit": {"sizes_of_spin_moments_μB": {"Ti": {"from": 0.05, "to": 1.02}}, "net_spin_moment_μB_per_formula_unit": 2.91}, "without_it_on_the_same_k_points": {"sizes_of_spin_moments_μB": {"Ti": {"from": 0.05, "to": 1.04}}, "net_spin_moment_μB_per_formula_unit": 2.94}, "list_of_orders": [{"order": "parallel spins", "energy_meV_per_magnetic_atom": 0}, {"order": "spins opposed in none of the Ti2–Ti2 pairs at 3.17 Å, none at 3.46 Å and all at 9.87 Å", "energy_meV_per_magnetic_atom": 3.0}, {"order": "spins opposed in none of the Ti2–Ti2 pairs at 3.17 Å, all at 3.46 Å and none at 9.87 Å", "energy_meV_per_magnetic_atom": 4.2}, {"order": "spins opposed in none of the Ti2–Ti2 pairs at 3.17 Å, all at 3.46 Å and all at 9.87 Å", "energy_meV_per_magnetic_atom": 9.3}, {"order": "spins opposed in all of the Ti2–Ti2 pairs at 3.17 Å, none at 3.46 Å and all at 9.87 Å (0.8 μB on Ti)", "energy_meV_per_magnetic_atom": 129}]}, "structure": {"cell": {"a": 3.175, "c": 13.338}, "sites": [["Ti", "2g", 0, 0, 0.1108], ["Ti", "2g", 0, 0, 0.3702], ["Mo", "1c", 0.5, 0.5, 0], ["Au", "1d", 0.5, 0.5, 0.5], ["Au", "2h", 0.5, 0.5, 0.237]], "relaxed_in": "r²SCAN", "starting_structure": "a calculated one from the Alexandria database"}, "ground_state": {"method": "r²SCAN", "program": "dft", "energy_above_hull_meV_per_atom": 53}, "notes_on_the_results": {"notes": ["By their coarse meshes of k-points, the list's energies can be several meV off.", "This is the lowest state found from 14 collinear starts. The list's distances and energies, per magnetic atom, are from rougher runs with fewer k-points, on the structure relaxed from parallel spins. With the full k-points, and relaxed only where that promised a gain, the best other state lies 4.0 meV per magnetic atom higher. The list leaves out further states, from +25 up. The atoms that count as magnetic here are half of the Ti."]}}